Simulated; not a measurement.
{"formula": "Bi25O38", "space_group": "P1", "property": "Bader charges", "method": {"name": "r²SCAN, with Bader's analysis of the density", "program": "our DFT code", "known_error": "In our tests on over 100 crystals, our DFT code's and VASP's mean charges of an element differed by 0.01 e in the median, and by about 0.3 e at most, in perchlorates, where our DFT code's match a calculation with all the electrons."}, "notes": ["Sites are numbered by element in the order of the structure's list, and are given only where an element's atoms differ by 0.05 e or more.", "A Bader charge is not an oxidation state: in a salt it's usually smaller, and in an alloy it also counts how the atoms share the space.", "Our own script averages the atoms' charges, and gives any maximum of the density on a bond between two like atoms of a non-metal or metalloid to those atoms.", "The values leave out spin–orbit coupling.", "The remaining notes are on the crystal's structure and ground state.", "r²SCAN can choose the wrong magnetic order, or give one to a crystal that really has none."], "caution": "The crystal's structure or ground state is in some doubt; see the notes after the results.", "structure": {"cell": {"a": 8.902, "b": 9.011, "c": 14.571, "alpha": 90.74, "beta": 90.1, "gamma": 109.8}, "sites": [["Bi", "1a", 0, 0, 0], ["Bi", "1a", 0.0061, 0.3304, 0.1839], ["Bi", "1a", 0.0591, 0.9629, 0.2664], ["Bi", "1a", 0.0736, 0.6323, 0.568], ["Bi", "1a", 0.1363, 0.1892, 0.67], ["Bi", "1a", 0.1757, 0.547, 0.8138], ["Bi", "1a", 0.2398, 0.7655, 0.0917], ["Bi", "1a", 0.2858, 0.6655, 0.3359], ["Bi", "1a", 0.3276, 0.051, 0.4777], ["Bi", "1a", 0.3306, 0.3842, 0.0107], ["Bi", "1a", 0.3471, 0.0391, 0.8435], ["Bi", "1a", 0.4051, 0.3031, 0.2663], ["Bi", "1a", 0.4878, 0.8325, 0.6549], ["Bi", "1a", 0.5143, 0.5112, 0.4992], ["Bi", "1a", 0.5447, 0.4557, 0.7516], ["Bi", "1a", 0.5759, 0.7869, 0.9202], ["Bi", "1a", 0.5853, 0.1444, 0.0716], ["Bi", "1a", 0.6352, 0.6966, 0.1583], ["Bi", "1a", 0.6456, 0.0324, 0.3164], ["Bi", "1a", 0.7399, 0.2453, 0.5909], ["Bi", "1a", 0.8064, 0.1997, 0.8385], ["Bi", "1a", 0.8376, 0.5518, 0.3335], ["Bi", "1a", 0.8511, 0.5382, 0.993], ["Bi", "1a", 0.8577, 0.9008, 0.5008], ["Bi", "1a", 0.91, 0.7902, 0.7655], ["O", "1a", 0.0134, 0.8365, 0.5868], ["O", "1a", 0.0238, 0.8535, 0.1022], ["O", "1a", 0.0296, 0.3423, 0.7243], ["O", "1a", 0.0615, 0.0253, 0.7761], ["O", "1a", 0.0683, 0.6394, 0.4125], ["O", "1a", 0.0808, 0.0175, 0.4158], ["O", "1a", 0.0861, 0.5551, 0.0357], ["O", "1a", 0.1232, 0.706, 0.7292], ["O", "1a", 0.1472, 0.6999, 0.2279], ["O", "1a", 0.1484, 0.2354, 0.1075], ["O", "1a", 0.2098, 0.4122, 0.2855], ["O", "1a", 0.26, 0.0832, 0.9689], ["O", "1a", 0.3131, 0.7541, 0.5444], ["O", "1a", 0.338, 0.2766, 0.7883], ["O", "1a", 0.3411, 0.7904, 0.9041], ["O", "1a", 0.3798, 0.9574, 0.3559], ["O", "1a", 0.382, 0.5825, 0.7183], ["O", "1a", 0.3986, 0.6015, 0.0966], ["O", "1a", 0.4517, 0.2781, 0.413], ["O", "1a", 0.5119, 0.3484, 0.0886], ["O", "1a", 0.5258, 0.3595, 0.603], ["O", "1a", 0.5327, 0.8428, 0.2269], ["O", "1a", 0.5525, 0.5476, 0.9077], ["O", "1a", 0.5705, 0.5284, 0.2854], ["O", "1a", 0.5758, 0.0382, 0.5413], ["O", "1a", 0.5781, 0.1512, 0.9104], ["O", "1a", 0.6264, 0.206, 0.2311], ["O", "1a", 0.6399, 0.7296, 0.5943], ["O", "1a", 0.6611, 0.2072, 0.7265], ["O", "1a", 0.6992, 0.8901, 0.8006], ["O", "1a", 0.7029, 0.8932, 0.0439], ["O", "1a", 0.7575, 0.5686, 0.4668], ["O", "1a", 0.8179, 0.2875, 0.0458], ["O", "1a", 0.8465, 0.7797, 0.2976], ["O", "1a", 0.8778, 0.4558, 0.8616], ["O", "1a", 0.899, 0.0941, 0.2399], ["O", "1a", 0.8967, 0.0908, 0.5996], ["O", "1a", 0.9534, 0.7849, 0.9105]], "relaxed_in": "r²SCAN", "starting_structure": "a calculated one from the Materials Project"}, "values": {"mean_charges_e": {"Bi": 1.87, "O": -1.23}, "charges_of_unlike_sites_e": {"Bi1": 1.87, "Bi2": 1.86, "Bi3": 1.88, "Bi4": 1.84, "Bi5": 1.83, "Bi6": 1.88, "Bi7": 1.88, "Bi8": 1.89, "Bi9": 1.87, "Bi10": 1.9, "Bi11": 1.89, "Bi12": 1.87, "Bi13": 1.88, "Bi14": 1.83, "Bi15": 1.87, "Bi16": 1.99, "Bi17": 1.87, "Bi18": 1.89, "Bi19": 1.82, "Bi20": 1.82, "Bi21": 1.89, "Bi22": 1.85, "Bi23": 1.87, "Bi24": 1.88, "Bi25": 1.89, "O1": -1.21, "O2": -1.23, "O3": -1.24, "O4": -1.21, "O5": -1.25, "O6": -1.26, "O7": -1.22, "O8": -1.24, "O9": -1.23, "O10": -1.23, "O11": -1.27, "O12": -1.23, "O13": -1.23, "O14": -1.23, "O15": -1.2, "O16": -1.23, "O17": -1.26, "O18": -1.25, "O19": -1.25, "O20": -1.23, "O21": -1.24, "O22": -1.21, "O23": -1.22, "O24": -1.23, "O25": -1.24, "O26": -1.25, "O27": -1.24, "O28": -1.24, "O29": -1.21, "O30": -1.21, "O31": -1.17, "O32": -1.22, "O33": -1.23, "O34": -1.21, "O35": -1.23, "O36": -1.24, "O37": -1.25, "O38": -1.25}, "mean_basin_volumes_Å3": {"Bi": 21.0, "O": 14.9}}, "ground_state": {"method": "r²SCAN", "program": "our DFT code", "energy_above_hull_meV_per_atom": 29, "magnetic_order": "ferromagnetic", "kind_of_order_is_decided_in_this_method": false}, "notes_on_the_results": {"notes": ["The remaining notes are on the crystal's structure and ground state.", "The magnetic order is undecided, since the lowest states are too close to rank with confidence.", "Where a spin is spread over several atoms, as here, the gap in r²SCAN was typically about half of HSE06's in our tests."]}, "run_times": {"this_property": ["Our DFT code, r²SCAN single point with Bader charges (63 atoms, 48 k-points, spin-polarised): 14 min on 16 vCPUs (AMD EPYC)."]}}